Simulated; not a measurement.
{"material": "amorphous Ti₅₆Ta₃₇Lu₇ oxide", "nominal_atomic_percent": {"Lu": 2.22, "O": 68.25, "Ta": 11.75, "Ti": 17.78}, "how_its_cells_were_made": "The learned potential PET-MAD-S 1.6 cooled 6 melts of about 101 atoms (starting temperature 3500 to 4200 K) at 78 to 93 K/ps, with its pressure corrected to DFT's, to 45% of their starting temperature, and then to 300 K in a few ps. VASP, in r²SCAN+rVV10 without spin, then relaxed each glass's atoms and volume at 0 K. Springs kept the hot anions from pairing. So fast a quench leaves more disorder than a real glass has, and the composition may really crystallise or unmix.", "cell": "Number 6 of 6. One cell's values scatter about the glass's.", "atoms_in_the_cell": {"Lu": 2, "O": 69, "Ta": 12, "Ti": 18}, "structure": {"method": "A learned potential's quench, last relaxed in r²SCAN+rVV10 by our DFT code.", "cubic_cell_side_angstrom": 10.951, "positions_angstrom": {"Lu": [[1.79, 0.76, 9.87], [3.5, 5.45, 2.72]], "O": [[9.4, 0.49, 2.03], [4.56, 8.25, 7.23], [4.65, 1.19, 2.23], [0.01, 10.33, 8.85], [8.65, 10.61, 7.27], [8.11, 6.72, 0.86], [9.83, 0.18, 4.75], [7.24, 10.29, 3.51], [10.52, 7.49, 10.53], [10.24, 4.97, 1.76], [3.67, 5.18, 5.05], [2.1, 7.69, 0.0], [4.95, 2.79, 9.76], [3.0, 7.64, 2.45], [1.12, 4.46, 7.39], [4.0, 0.47, 9.74], [5.69, 8.39, 2.05], [4.58, 2.9, 7.19], [2.41, 3.09, 5.66], [7.96, 7.5, 3.47], [2.58, 0.34, 3.77], [0.59, 9.9, 0.37], [1.08, 0.67, 5.95], [1.84, 2.04, 8.25], [8.47, 6.71, 6.82], [6.8, 1.74, 7.87], [0.35, 7.41, 2.01], [0.01, 1.53, 10.76], [5.81, 3.68, 4.35], [4.85, 9.67, 4.55], [6.12, 10.74, 0.32], [2.65, 1.48, 0.79], [7.84, 8.58, 8.79], [10.12, 1.82, 7.22], [9.28, 5.09, 4.1], [4.5, 6.15, 0.74], [7.26, 4.84, 2.72], [4.5, 1.41, 5.0], [7.83, 4.12, 6.17], [8.43, 0.77, 10.05], [2.26, 9.19, 5.71], [7.14, 8.84, 5.72], [0.1, 3.76, 5.34], [4.0, 0.1, 7.2], [0.7, 9.82, 3.14], [2.61, 6.47, 6.81], [5.85, 5.74, 7.0], [8.68, 6.14, 9.22], [1.48, 4.94, 3.61], [10.38, 8.91, 6.53], [5.29, 7.11, 4.56], [5.18, 3.84, 1.21], [4.8, 8.52, 10.09], [0.87, 2.05, 3.13], [3.57, 3.27, 3.17], [0.88, 7.43, 8.26], [0.61, 6.67, 5.3], [8.46, 3.69, 8.42], [0.61, 5.23, 9.9], [7.83, 1.86, 5.25], [2.11, 5.05, 1.16], [7.15, 2.14, 2.82], [6.3, 5.23, 9.47], [3.37, 5.16, 9.31], [9.37, 2.71, 3.5], [3.33, 9.81, 1.1], [8.68, 9.42, 0.02], [2.48, 9.55, 9.01], [5.99, 10.48, 8.59]], "Ta": [[7.83, 3.72, 4.27], [4.28, 8.02, 0.88], [0.58, 5.91, 0.74], [4.85, 4.57, 10.34], [9.85, 0.17, 0.25], [6.42, 8.52, 3.86], [1.74, 5.06, 5.53], [8.36, 0.78, 3.65], [0.98, 8.7, 9.74], [3.59, 10.65, 5.36], [7.61, 5.3, 7.93], [8.44, 8.57, 6.96]], "Ti": [[7.29, 10.33, 9.93], [8.7, 7.55, 10.36], [4.4, 9.51, 8.5], [8.26, 2.4, 7.13], [4.39, 0.28, 0.6], [0.62, 0.43, 4.09], [1.76, 5.63, 8.59], [2.69, 1.79, 2.56], [1.15, 7.94, 6.39], [1.51, 8.75, 1.94], [0.99, 2.46, 6.81], [4.3, 3.12, 5.46], [5.06, 1.53, 8.34], [8.54, 6.04, 2.51], [4.59, 6.66, 6.21], [10.75, 3.94, 3.56], [5.45, 2.8, 2.62], [10.37, 10.86, 7.1]]}}, "density": {"method": "The volume that VASP's r²SCAN+rVV10 gave after the learned potential's quench.", "known_error": "It was 4% from the measured density (root mean square) in 45 oxide glasses and dense films.", "g_per_cm3": 5.67}, "thermal_conductivity": {"method": "Calculated by the harmonic theory of Allen and Feldman, in r²SCAN+rVV10 without spin, by our plane-wave PAW DFT code. That relaxed the cell's atoms again at its volume, to 0.003 eV/Å, and found its force constants by perturbation theory, at 500 eV and Γ. They were interpolated to 4×4×4 wavevectors, with the long-ranged forces of the Born charges. A mode's diffusivity sums its couplings to the others by the heat flux, and we gave that sum's delta function a Gaussian's standard deviation of 1.1 meV, which is four spacings of the lower half of the modes. The modes have Bose–Einstein statistics, and the structure is frozen at every temperature. Anharmonicity, the long free paths of sound waves, any electrons' heat and a film's interfaces are left out.", "known_error": "It usually reads low, and it failed its check on films. For about 55 bulk oxide glasses at room temperature, it gave a median 0.8 of the measured value, and 0.65 to 1.1 for eight in ten. About a quarter of those were measured as diffusivities, which we multiplied by our own heat capacities. For 19 oxide and nitride films the median was 0.8 too, but that range was 0.5 to 1.6, and it predicted the changes between one laboratory's films no better than assuming none. In–Zn and In–Ga–Zn oxides read 0.45 to 0.75, and no oxide of Hf or Zr could be checked. Other temperatures are nearly unchecked, and the cold values can be much lower still, as Si₃N₄'s was at 100 K.", "at_300_k_w_per_m_k": 0.803, "along_x_y_and_z_at_300_k_w_per_m_k": [0.788, 0.804, 0.816], "by_temperature_w_per_m_k": {"100 K": 0.383, "150 K": 0.538, "200 K": 0.654, "250 K": 0.739, "300 K": 0.803, "400 K": 0.886, "500 K": 0.934, "600 K": 0.964}}, "dielectric_response": {"method": "Perturbation theory in r²SCAN+rVV10 by our DFT code, on a shifted 2×2×2 mesh, with the ions' part from the harmonic modes at Γ. One soft mode can dominate that part in a cell.", "known_error": "These weren't themselves checked against measurements. In 356 oxide cells both constants were a median 2% above those of a method in VASP, whose static constant erred by about 25% against measured oxides. That one was 1.6 to 1.8 times too high for five of nine films with much La or Zr, and only 0.4 to 0.6 of the four highest measured constants, those of Nb₂O₅, SrTa₂O₆, LaLuO₃ and a bismuth borate.", "electronic_dielectric_constant": 4.67, "static_dielectric_constant": 21.1, "mean_born_charges_e": {"Lu": 4.13, "O": -2.53, "Ta": 6.3, "Ti": 5.05}}, "run_times": ["r²SCAN+rVV10 relaxation, perturbation theory with a field and Allen–Feldman sums in our DFT code (101 atoms): 567 s on 16 vCPUs (AMD EPYC)."]}